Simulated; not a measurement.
{"formula": "Ni21Sn2P6", "space_group": "Fm-3m", "property": "orbital make-up of the electronic states", "method": {"name": "r²SCAN, with Löwdin's projections of the states", "program": "our DFT code", "known_error": "In our tests on 61 crystals, our DFT code and VASP agreed within 0.05 eV on a centre and 1 point on a share nine times in ten, but another choice of orbitals often changes a share by 10 to 60% of itself, and typically moves a centre by 0.1 eV, or by 0.3 for an early metal's d and 0.7 for a metal's p."}, "notes": ["Our DFT code projects the states on free atoms' orbitals, made orthogonal by Löwdin's method, and our own script averages over energy, so counts and shares are approximate.", "A shell's centre is the mean energy of the middle 80% of its filled states, over all its element's atoms, and its marks are the means around their 10% and 90% points. Its count includes its share of the bonds, so a formally empty shell has one too.", "Energies are from the Fermi level, and states are counted down to −12 eV, or −17 for Sn 5s, Sn 5p and P 3p. A shell may have gaps between its marks, so its centre is a mean and needn't be a level. Weight in a distant band can pull a mark far out, and the centre too.", "Densities of states are of both spins, and are converged to about 5%, except beside narrow peaks and in dips. Those at the Fermi level are averaged over about 0.1 eV, so beside a steep edge they take in its tail.", "The rest of the states lies in shells that aren't named, such as most elements' outer s, or in no orbital, as between the atoms. Most metals' empty p shells aren't projected on, so their neighbours' counts and shares take in part of that weight.", "These states are calculated without spin–orbit coupling, which would split Sn 5p."], "values": {"filled_shells": {"Ni 3d": {"electrons_per_atom": 8.9, "centre_eV": -2.22, "lower_mark_eV": -4.3, "upper_mark_eV": -0.7}, "Sn 5s": {"electrons_per_atom": 1.5, "centre_eV": -8.55, "lower_mark_eV": -9.6, "upper_mark_eV": -3.3}, "Sn 5p": {"electrons_per_atom": 3.0, "centre_eV": -4.3, "lower_mark_eV": -7.0, "upper_mark_eV": -2.0}, "P 3p": {"electrons_per_atom": 3.8, "centre_eV": -6.18, "lower_mark_eV": -7.8, "upper_mark_eV": -3.0}}, "states_at_the_fermi_level_per_eV_per_atom": 0.23, "mean_states_per_eV_per_atom_in_ranges_from_the_fermi_level": {"−1.5 to 0 eV": 1.33, "−0.3 to 0 eV": 0.47, "0 to 0.3 eV": 0.47, "0 to 1.5 eV": 0.39}, "shares_at_the_fermi_level_percent": {"Ni 3d": 73, "Sn 5p": 9, "P 3p": 8, "Sn 5s": 2, "the rest": 8}, "states_at_the_fermi_level_per_eV_per_atom_of_its_element": {"Ni 3d": 0.23, "Sn 5s": 0.051, "Sn 5p": 0.3, "P 3p": 0.089}}, "structure": {"cell": {"a": 11.005}, "sites": [["Ni", "4a", 0, 0, 0], ["Ni", "32f", 0.3839, 0.3839, 0.3839], ["Ni", "48h", 0, 0.1743, 0.1743], ["Sn", "8c", 0.25, 0.25, 0.25], ["P", "24e", 0.2615, 0, 0]], "relaxed_in": "r²SCAN", "starting_structure": "a calculated one from the Materials Project"}, "ground_state": {"method": "r²SCAN", "program": "our DFT code", "energy_above_hull_meV_per_atom": 6, "magnetic_order": "none"}, "notes_on_the_results": {"notes": ["Within 1.5 eV of the Fermi level the density of states, per eV and atom and averaged over about 0.1 eV, is highest (2.16) at −1.05 eV. Within 1.5 eV of the Fermi level it is lowest (0.22) at the upper end of that range."]}, "run_times": {"this_property": ["Our DFT code, r²SCAN single point with density of states (29 atoms, 6×6×6 k-mesh, 11×11×11 k-mesh for the density of states): 69 s on 16 vCPUs (AMD EPYC)."]}}